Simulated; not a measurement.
{"formula": "BaAgW2O8", "space_group": "P-1", "property": "magnetic ordering temperature, exchange couplings and magnons", "method": {"name": "r²SCAN linear response, with a classical Monte Carlo", "program": "The DFT code and UppASD 6.0.2", "known_error": "Our tests had too few crystals with such spins to give its error."}, "notes": ["The spins are turned slightly, with all the electrons free to relax, and the energy is mapped on E = −Σ J e·e over pairs of unit vectors, so a positive J favours parallel spins.", "The magnons are from linear spin-wave theory without anisotropy.", "The response is on a k-mesh of 90 points, with 252 empty bands and a smearing of 0.05 eV.", "The Curie–Weiss temperature is much rougher than an ordering temperature, and can have the wrong sign where couplings compete.", "A coupling's neighbours are the number of such pairs that an atom of its first site has, on average.", "With the same couplings, quantum spins S would have mean-field and Curie–Weiss temperatures (S + 1)/S times as large as these classical ones.", "The values leave out spin–orbit coupling.", "The remaining notes are on the crystal's structure and ground state.", "r²SCAN can choose the wrong magnetic order, or give one to a crystal that really has none."], "caution": "Some of these results are doubtful; see the notes after them.", "structure": {"cell": {"a": 4.965, "b": 6.244, "c": 6.738, "alpha": 108.26, "beta": 91.32, "gamma": 110.83}, "sites": [["Ag", "1a", 0, 0, 0], ["Ba", "1f", 0.5, 0, 0.5], ["W", "2i", 0.2476, 0.5222, 0.8453], ["O", "2i", 0.1355, 0.676, 0.1601], ["O", "2i", 0.2258, 0.7853, 0.797], ["O", "2i", 0.285, 0.3461, 0.5961], ["O", "2i", 0.3519, 0.3113, 0.0043]], "relaxed_in": "r²SCAN", "starting_structure": "a calculated one from the Alexandria database"}, "values": {"neel_temperature_K": 36, "mean_field_temperature_K": 136, "curie_weiss_temperature_K": -153, "model_keeps_the_order": true, "magnon_bandwidth_meV": 112, "fastest_magnon_speed_km_per_s": 97, "slowest_magnon_speed_km_per_s": 4.1, "mean_spins_with_what_they_induce_μB": {"Ag": 0.74}, "chief_couplings": [{"pair": "Ag–Ag", "distance_Å": 4.97, "neighbours": 2, "spins": "opposed", "J_meV": -2.4}, {"pair": "Ag–Ag", "distance_Å": 6.24, "neighbours": 2, "spins": "parallel", "J_meV": -2.1}, {"pair": "Ag–Ag", "distance_Å": 6.45, "neighbours": 2, "spins": "opposed", "J_meV": -16.1}, {"pair": "Ag–Ag", "distance_Å": 8.46, "neighbours": 2, "spins": "opposed", "J_meV": -0.02}, {"pair": "Ag–Ag", "distance_Å": 9.67, "neighbours": 2, "spins": "parallel", "J_meV": 1.4}]}, "ground_state": {"method": "r²SCAN", "program": "dft", "energy_above_hull_meV_per_atom": 40, "magnetic_order": "antiferromagnetic"}, "notes_on_the_results": {"notes": ["In this calculation it is an insulator, with a gap of 0.42 eV. That is judged on a k-mesh, between whose points so narrow a gap may close. Divalent silver is like divalent copper, for which KCuF₃ came out over four times too warm, and it has hardly been tested here.", "All of one atom's couplings add up to: Ag +35.2 meV. In such a sum each counts as positive where it favours this order. The model fades them out between 7 and 14 Å, and each sum is of the faded ones, though the chief couplings are given whole. In the model, parallel spins lie 37 meV per spin above this order, with the structure held.", "In the model this order is stable against every small turn, so no spiral, canting or other order lies lower.", "In one direction its order has next to no stiffness, since its layers or chains are hardly coupled or since couplings cancel, and a lone layer or chain of such spins never quite orders. So the Monte Carlo's figure is only an estimate: the temperature at which the order spreads across the finite sample that was simulated, or across one of its layers. Whether and where the real crystal orders would depend on its anisotropy and on quantum fluctuations, which are left out.", "The remaining notes are on the crystal's structure and ground state.", "Without a U, the gap in r²SCAN of a compound with moments on an open d shell can be several times too narrow."]}, "run_times": {"this_property": ["r²SCAN single point (24 atoms, 60 k-points, spin-polarised, light settings): 15 s on 16 vCPUs (AMD EPYC).", "r²SCAN single point with exchange couplings (24 atoms, 90 k-points, spin-polarised): 11 min on 16 vCPUs (AMD EPYC).", "UppASD, classical Heisenberg Monte Carlo temperature scan with the model's ground state and spin waves (2 spins and 60 couplings per cell, supercells of some thousands of spins): 41 s on 16 vCPUs (AMD EPYC).", "Together these used 3.3 vCPU-hours."]}}